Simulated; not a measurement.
{"formula": "CsAg5Te3", "space_group": "P4_2/mnm", "property": "a calculation that gave no result", "of": "the paramagnet's gap, local moments and mass enhancement, from its d electrons' repulsion", "method": {"name": "DFT+DMFT, starting from the crystal as relaxed in r²SCAN+rVV10", "program": "Quantum ESPRESSO 7.5", "settings": {"double_counting": "fixed", "bands": "pbesol", "kelvin": 600, "anion_u": true}, "in_general": "Dynamical mean-field theory solves open d shells' density–density repulsion by quantum Monte Carlo, without magnetic order, spin–orbit coupling or correlations between atoms. It starts from DFT, with a fixed U lowering anions' p levels. U is from linear response (±0.5 eV), and J 70% of the atom's. Gaps are mostly within 1 eV of measurement (Fe₂O₃'s is nearly doubled), γ within about threefold. Some Mott insulators stay metallic. This calculation starts from PBEsol's bands. In our tests its gaps on r²SCAN's and PBEsol's bands differed by up to about 0.8 eV, either way. On r²SCAN's its γ was lower in 9 of 10 metals, typically by 15%, and so further below measurement in 8. On r²SCAN's bands over a third of the high-spin oxides of Mn, Fe and Co didn't settle, and so got no values. On PBEsol's, the fluoride MnF₂'s gap is 2 to 4 eV too narrow. Quantum ESPRESSO gives the bands and U. TRIQS gives the orbitals and lattice sums, and w2dynamics the Monte Carlo, which TRIQS repeats. Our own scripts run the loop, fit the self-energy, and derive gaps, masses and γ."}, "notes": ["Its times may leave out other runs that it had begun."], "structure": {"cell": {"a": 14.619, "c": 4.547}, "sites": [["Cs", "4f", 0.1114, 0.1114, 0], ["Ag", "4g", 0.1802, 0.8198, 0], ["Ag", "8i", 0.0143, 0.3977, 0], ["Ag", "8i", 0.211, 0.415, 0], ["Te", "4f", 0.3998, 0.3998, 0], ["Te", "8i", 0.1765, 0.6146, 0]], "relaxed_in": "r²SCAN+rVV10", "starting_structure": "a measured one from the Crystallography Open Database"}, "notes_on_the_results": {"notes": ["In PBEsol without spin, the d shells of Ag1, Ag2 and Ag3 have under 0.25 states in the nearest 1.5 eV of the filled bands or of the empty ones. That is this method's cut-off, so it finds no open shell to correlate."]}, "run_times": {"this_calculation": ["Quantum ESPRESSO, PBEsol ground state with its orbital projections (36 atoms): 16 min on 16 vCPUs (AMD EPYC)."]}}